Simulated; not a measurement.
{"formula": "ZrNb5C4", "space_group": "C2/m", "property": "Bader charges", "method": {"name": "r²SCAN, with Bader's analysis of the density", "program": "our DFT code", "known_error": "In our tests on over 100 crystals, our DFT code's and VASP's mean charges of an element differed by 0.01 e in the median, and by about 0.3 e at most, in perchlorates, where our DFT code's match a calculation with all the electrons."}, "notes": ["Sites are numbered by element in the order of the structure's list, and are given only where an element's atoms differ by 0.05 e or more.", "A Bader charge is not an oxidation state: in a salt it's usually smaller, and in an alloy it also counts how the atoms share the space.", "Our own script averages the atoms' charges, and gives any maximum of the density on a bond between two like atoms of a non-metal or metalloid to those atoms.", "Electrons between the atoms, as in an electride, count as an atom's unless the density has a maximum there."], "values": {"mean_charges_e": {"Zr": 1.92, "Nb": 1.16, "C": -1.93}, "charges_of_unlike_sites_e": {"Nb1": 1.24, "Nb2": 1.02, "Nb3": 1.27}, "mean_basin_volumes_Å3": {"Zr": 10.7, "Nb": 15.3, "C": 12.0}}, "structure": {"cell": {"a": 13.815, "b": 3.164, "c": 6.38, "beta": 104.6}, "sites": [["Zr", "2a", 0, 0, 0], ["Nb", "2c", 0, 0, 0.5], ["Nb", "4i", 0.331, 0, 0.6744], ["Nb", "4i", 0.3352, 0, 0.1533], ["C", "4i", 0.1707, 0, 0.089], ["C", "4i", 0.4946, 0, 0.7364]], "relaxed_in": "r²SCAN", "starting_structure": "a calculated one from the Alexandria database"}, "ground_state": {"method": "r²SCAN", "program": "our DFT code", "energy_above_hull_meV_per_atom": 86, "magnetic_order": "none"}, "run_times": {"this_property": ["Our DFT code, r²SCAN single point with Bader charges (10 atoms, 756 k-points): 11 s on 16 vCPUs (AMD EPYC)."]}}